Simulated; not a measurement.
{"formula": "HfNiAs", "space_group": "Pnma", "property": "relaxed structure and formation energy", "method": {"name": "r²SCAN", "program": "dft", "known_error": "On compounds other than oxides and halides in our tests, it missed measured formation enthalpies by 0.06 eV per atom and volumes by 1.6% on average. Its competing phases and elements may have used any of our builds. Put on one zero, their energies agreed within 0.13 meV per atom in nine of ten, but about one magnetic run in fifty ended in another state."}, "notes": ["A learned potential took the relaxation's first steps, and DFT finished it. No distortion of lower symmetry was looked for, except any that an order of spins or orbitals brings, so the crystal may be unstable against one.", "The values with spin–orbit coupling rest on a further run, with no atom moved. All the others leave it out.", "The hull is built from a list of measured and predicted phases of these elements, in the same method. Most of those were relaxed by a learned potential and then loosely by DFT, which in a few left the potential's cell as it was.", "In our tests the cohesive energies of 22 transition metals missed by 0.4 eV per atom on average, and a compound carries its elements' errors in proportion.", "The states at the Fermi level are averaged over about 0.1 eV.", "The formation energy is relative to hcp Hf, ferromagnetic fcc Ni and black As (not its usual form).", "The relaxed crystal is itself among the listed phases, one from the Materials Project."], "structure": {"cell": {"a": 6.418, "b": 3.838, "c": 7.278}, "sites": [["Hf", "4c", 0.0139, 0.25, 0.1855], ["Ni", "4c", 0.1656, 0.25, 0.5752], ["As", "4c", 0.2828, 0.25, 0.8928]], "relaxed_in": "r²SCAN", "before_relaxation": {"source": "a calculated one from the Materials Project", "space_group": "Pnma", "cell": {"a": 6.414, "b": 3.835, "c": 7.264}, "sites": [["Hf", "4c", 0.0126, 0.25, 0.1863], ["Ni", "4c", 0.1685, 0.25, 0.5766], ["As", "4c", 0.2836, 0.25, 0.8943]]}}, "values": {"formation_energy_eV_per_atom": -0.845, "energy_above_hull_meV_per_atom": 23, "cohesive_energy_eV_per_atom": 5.47, "band_gap_eV": 0.0, "states_at_fermi_level_per_eV_per_atom": 0.44, "unenhanced_sommerfeld_coefficient_mJ_per_K2_per_mol_of_atoms": 1.04, "density_g_per_cm3": 11.56, "volume_Å3_per_atom": 14.94, "magnetic_order": "none", "formation_energy_with_spin_orbit_eV_per_atom": -0.843, "band_gap_with_spin_orbit_eV": 0.0, "states_at_fermi_level_with_spin_orbit_per_eV_per_atom": 0.44, "dimensions_of_bonding": 3, "is_polar": false, "nearest_neighbours_Å": {"Ni–As": 2.36, "Hf–As": 2.74}, "neighbours": {"Hf": "5 As (1 at 2.74, 2 at 2.76 and 2 at 2.77 Å), 6 Ni (2 at 2.84, 3 at 2.93 and 1 at 3.00 Å) and 4 Hf (2 at 3.32 and 2 at 3.34 Å) [1 more As at 3.41 Å]", "Ni": "4 As (2 at 2.36, 1 at 2.43 and 1 at 2.47 Å) and 6 Hf (2 at 2.84, 3 at 2.93 and 1 at 3.00 Å)", "As": "4 Ni (2 at 2.36, 1 at 2.43 and 1 at 2.47 Å) and 5 Hf (1 at 2.74, 2 at 2.76 and 2 at 2.77 Å)"}, "shortest_distances_of_other_pairs_Å": {"Ni–Ni": 3.07}, "lowest_mixture_of_other_formulas": [{"formula": "Hf2NiAs2", "space_group": "P6_3/mmc", "share_of_atoms": 0.625, "formation_energy_eV_per_atom": -0.97, "structure_is_by_analogy": true}, {"formula": "Hf3Ni7As4", "space_group": "C2/m", "share_of_atoms": 0.292, "formation_energy_eV_per_atom": -0.669, "structure_is_by_analogy": true}, {"formula": "HfNi3", "space_group": "R-3m", "share_of_atoms": 0.083, "formation_energy_eV_per_atom": -0.498, "structure_is_from": "the Materials Project"}], "energy_above_that_mixture_meV_per_atom": -2}, "notes_on_the_results": {"notes": ["Through its 5 As, Hf shares edges with 6 Hf and 6 Ni, and corners with 8 Hf (Hf–As–Hf 134 to 136°) and 8 Ni. Through its 4 As, Ni shares edges with 6 Hf and 2 Ni, and corners with 8 Hf and 8 Ni (Ni–As–Ni 109 to 125°).", "The crystal lies 23 meV per atom above another structure of this formula, one from Alexandria in space group P6_3/mmc. That structure has a formation energy of −0.868 eV per atom and 15.5 Å³ per atom, and is listed with 12 atoms in its primitive cell. On its own mesh of k-points, that structure's gap is zero in r²SCAN.", "No lower state came from starting with parallel or opposed spins."]}, "run_times": {"relaxation_and_ground_state": ["The learned potential PET-OMat, first guess at the structure, which DFT may not use (12 atoms): 8 s on 4 vCPUs (AMD EPYC).", "r²SCAN single point, 9 runs (12 atoms): from 16 s (54 k-points, spin-polarised) to 49 s (500 k-points) on 4 vCPUs (AMD EPYC), summing to 4.7 min.", "r²SCAN single point, 3 runs (spin-polarised, light settings): from 19 s (12 atoms, 200 k-points) to 32 s (24 atoms, 96 k-points) on 16 vCPUs (AMD EPYC), summing to 79 s.", "r²SCAN relaxation (12 atoms, 224 k-points, 7 steps): 21 s on 16 vCPUs (AMD EPYC).", "r²SCAN single point with band energies (12 atoms, 240 k-points, bands at 238 k-points): 21 s on 16 vCPUs (AMD EPYC).", "r²SCAN single point with density of states (12 atoms, 108 k-points, 864-point k-mesh for the density of states): 17 s on 16 vCPUs (AMD EPYC).", "r²SCAN+SOC single point with density of states (12 atoms, 108 k-points, 864-point k-mesh for the density of states): 49 s on 16 vCPUs (AMD EPYC).", "Together these used 69 vCPU-minutes."]}}